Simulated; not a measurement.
{"formula": "Ba6RhAg", "space_group": "R-3", "property": "relaxed structure and formation energy", "method": {"name": "r²SCAN", "program": "dft", "known_error": "On alloys and other crystals with few anions or none in our tests, it missed measured formation enthalpies by 0.05 eV per atom and volumes by 1.5% on average. Its competing phases and elements may have used any of our builds. Put on one zero, their energies agreed within 0.13 meV per atom in nine of ten, but about one magnetic run in fifty ended in another state."}, "notes": ["A learned potential took the relaxation's first steps, and DFT finished it. No distortion of lower symmetry was looked for, except any that an order of spins or orbitals brings, so the crystal may be unstable against one.", "The hull is built from a list of measured and predicted phases of these elements, in the same method. Most of those were relaxed by a learned potential and then loosely by DFT, which in a few left the potential's cell as it was.", "In our tests the cohesive energies of 22 transition metals missed by 0.4 eV per atom on average, and a compound carries its elements' errors in proportion.", "The states at the Fermi level are averaged over about 0.1 eV.", "The formation energy is relative to bcc Ba, fcc Rh and fcc Ag.", "Our list of phases has no other structure of this formula, so none was compared.", "r²SCAN can give a metal moments that are too large, or that the real one lacks, and can choose the wrong order."], "caution": "Some of these results are doubtful; see the notes after them.", "values": {"formation_energy_eV_per_atom": -0.177, "energy_above_hull_meV_per_atom": 23, "cohesive_energy_eV_per_atom": 2.74, "band_gap_eV": 0.0, "states_at_fermi_level_per_eV_per_atom": 0.8, "unenhanced_sommerfeld_coefficient_mJ_per_K2_per_mol_of_atoms": 1.88, "density_g_per_cm3": 4.14, "volume_Å3_per_atom": 51.9, "magnetic_order": "ferromagnetic", "kind_of_order_is_decided_in_this_method": false, "net_moment_μB_per_formula_unit": 0.58, "dimensions_of_bonding": 3, "is_polar": false, "nearest_neighbours_Å": {"Ba–Rh": 3.08, "Ba–Ag": 3.39}, "neighbours": {"Ba": "1 Rh at 3.08 Å and 1 Ag at 3.39 Å (Rh–Ba–Ag 134°)", "Rh": "6 Ba at 3.08 Å [octahedron]", "Ag": "6 Ba at 3.39 Å [octahedron]"}, "lowest_mixture_of_other_formulas": [{"formula": "Ba6Rh", "space_group": "Pnma", "share_of_atoms": 0.438, "formation_energy_eV_per_atom": -0.163, "structure_is_from": "Alexandria"}, {"formula": "Ba4Rh", "space_group": "P3_121", "share_of_atoms": 0.312, "formation_energy_eV_per_atom": -0.199, "structure_is_by_analogy": true}, {"formula": "BaAg", "space_group": "Pnma", "share_of_atoms": 0.25, "formation_energy_eV_per_atom": -0.267, "structure_is_from": "the Materials Project"}], "energy_above_that_mixture_meV_per_atom": 23}, "structure": {"cell": {"a": 7.932, "c": 22.861}, "sites": [["Ba", "18f", 0.0009, 0.3149, 0.9213], ["Rh", "3a", 0, 0, 0], ["Ag", "3b", 0, 0, 0.5]], "relaxed_in": "r²SCAN", "before_relaxation": {"source": "a calculated one from the Alexandria database", "space_group": "R-3", "cell": {"a": 7.939, "c": 22.889}, "sites": [["Ba", "18f", 0.0033, 0.3191, 0.9211], ["Rh", "3a", 0, 0, 0], ["Ag", "3b", 0, 0, 0.5]]}}, "notes_on_the_results": {"notes": ["The magnetic order is undecided, since no order with opposed spins was tried."]}, "run_times": {"relaxation_and_ground_state": ["The learned potential PET-MAD, first guess at the structure, which DFT may not use (8 atoms): 11 s on 4 vCPUs (AMD EPYC).", "r²SCAN single point, 4 runs (8 atoms): from 11 s (98 k-points, light settings) to 34 s (98 k-points, spin-polarised, light settings) on 4 vCPUs (AMD EPYC), summing to 96 s.", "r²SCAN relaxation, 3 runs (8 atoms): from 19 s (245 k-points, 5 steps) to 46 s (245 k-points, spin-polarised, 3 steps) on 16 vCPUs (AMD EPYC), summing to 90 s.", "r²SCAN single point with band energies (8 atoms, 245 k-points, bands at 112 k-points, spin-polarised): 40 s on 16 vCPUs (AMD EPYC).", "Together these used 42 vCPU-minutes."]}}